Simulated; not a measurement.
{"formula": "ScGeNbO6", "space_group": "P4_2nm", "property": "dielectric response", "method": {"name": "r²SCAN perturbation theory, at 0 K", "program": "dft", "known_error": "In our tests against measurements, in r²SCAN, electronic permittivities under 5, in transition metals' compounds, were typically 10% off (4 crystals), and static ones from 20 to 40 were 16% off (20, mostly measured at room temperature)."}, "notes": ["The indices and the reflectance, at normal incidence, hold well below the gap and above the vibrations, and the polarisability is by Clausius and Mossotti's relation. A single permittivity is a mean over directions, and the single index and the reflectance follow from the mean electronic permittivity. The principal indices are listed lowest first, and the birefringence is their spread.", "Tensors have x along a and y in the plane of a and b, and a Born tensor is that of the atom at its site's listed position, with a row for each direction of the field. An element's sites are numbered in the structure's order.", "The listed frequencies are harmonic, at Γ and transverse, with each degenerate set given once. Stability away from Γ wasn't calculated.", "The static permittivity is for a cell that keeps its shape, so it leaves out any part from a piezoelectric strain.", "The remaining notes are on the crystal's structure and ground state.", "The gap in r²SCAN is typically 20 to 30% too narrow, by our tests."], "caution": "Some of these results are doubtful; see the notes after them.", "values": {"static_permittivity": 28.5, "electronic_permittivity": 4.91, "ionic_permittivity": 23.6, "refractive_index": 2.21, "principal_refractive_indices": [2.176, 2.176, 2.291], "birefringence": 0.115, "reflectance_below_the_gap": 0.143, "electronic_polarisability_Å3_per_formula_unit": 13.4, "static_permittivity_tensor": [[31.1, 0, 0], [0, 31.1, 0], [0, 0, 23.4]], "electronic_permittivity_tensor": [[4.73, 0, 0], [0, 4.73, 0], [0, 0, 5.25]], "born_charges_e": [{"site": "Sc", "mean": 4.23, "tensor": [[4.05, -0.55, 0], [-0.55, 4.05, 0], [0, 0, 4.61]]}, {"site": "Ge", "mean": 4.82, "tensor": [[4.72, -0.64, 0], [-0.64, 4.72, 0], [0, 0, 5.01]]}, {"site": "Nb", "mean": 6.86, "tensor": [[6.63, -0.69, 0], [-0.69, 6.63, 0], [0, 0, 7.3]]}, {"site": "O1", "mean": -2.62, "tensor": [[-2.34, -0.95, 0.51], [-0.95, -2.34, 0.51], [0.37, 0.37, -3.19]]}, {"site": "O2", "mean": -2.71, "tensor": [[-2.96, -1.56, 0.06], [-1.56, -2.96, 0.06], [-0.11, -0.11, -2.22]]}, {"site": "O3", "mean": -2.62, "tensor": [[-2.4, -1.08, -0.64], [-1.08, -2.4, -0.64], [-0.63, -0.63, -3.05]]}], "infrared_active_frequencies_cm-1": [84, 144, 230, 252, 260, 288, 311, 333, 339, 356, 374, 417, 433, 468, 501, 502, 528, 543, 612, 622, 717, 794], "permittivity_that_each_adds": [0.02, 1.04, 8.29, 0.15, 5.65, 0.01, 0.38, 3.21, 0.13, 1.42, 1.26, 0.06, 0.06, 0.02, 1.28, 0.11, 0.07, 0.04, 0.0, 0.4, 0.01, 0.01], "other_optical_frequencies_cm-1": [137, 176, 191, 261, 286, 328, 349, 434, 450, 469, 523, 630, 703, 731, 829], "highest_polar_longitudinal_frequency_cm-1": 804}, "structure": {"cell": {"a": 4.654, "c": 9.133}, "sites": [["Sc", "2a", 0, 0, 0], ["Ge", "2a", 0, 0, 0.3301], ["Nb", "2a", 0, 0, 0.6676], ["O", "4c", 0.1835, 0.1835, 0.4888], ["O", "4c", 0.1957, 0.1957, 0.1779], ["O", "4c", 0.2078, 0.2078, 0.8186]], "relaxed_in": "r²SCAN", "starting_structure": "a calculated one from the Alexandria database"}, "ground_state": {"method": "r²SCAN", "program": "dft", "energy_above_hull_meV_per_atom": 64, "magnetic_order": "none"}, "notes_on_the_results": {"notes": ["The k-mesh may be coarse for the vibrations. It wasn't refined further, since a small error in their forces would change the static permittivity by under 4%.", "Of the 23.6 that the ions add to the mean permittivity, 8.29 comes from the vibration at 230 cm⁻¹ (kinetic energy 47% O, 24% Sc and 21% Nb), 5.65 from that at 260 cm⁻¹ (46% Ge, 32% O and 13% Sc) and 3.21 from that at 333 cm⁻¹ (32% Nb, 31% O, 22% Sc and 15% Ge). The lowest vibration that adds 0.1 or more is at 144 cm⁻¹ (48% Sc, 42% Ge and 11% O), and adds 1.04. The polar vibrations' mean frequency, weighted by what each adds and taken over inverse squares, is 258 cm⁻¹.", "The lowest optical vibration's kinetic energy is 61% Nb, 18% Ge and 16% Sc, and the highest one's 98% O."]}, "run_times": {"this_property": ["r²SCAN DFPT Γ-point phonons, permittivity and Born charges with their ground state (18 atoms, 64 k-points, further k-points of its own for the field's response): 58 s on 16 vCPUs (Intel Xeon)."]}}